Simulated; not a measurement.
{"material": "amorphous Ni₃₆Ir₂₈Al₂₀P₁₆", "nominal_atomic_percent": {"Al": 20.0, "Ir": 28.0, "Ni": 36.0, "P": 16.0}, "how_its_cells_were_made": "The learned potential PET-MAD-S 1.6 cooled 6 melts of about 100 atoms (starting temperature 2000 to 2200 K) at 22 to 24 K/ps, with its pressure corrected to DFT's, to 45% of their starting temperature, and then to 300 K in a few ps. VASP, in r²SCAN at one k-point, without spin, then relaxed each glass's atoms and volume at 0 K. So fast a quench leaves more disorder than a real glass has, and the composition may really crystallise or unmix.", "cell": "Number 1 of 6. One cell's values scatter about the glass's.", "atoms_in_the_cell": {"Al": 20, "Ir": 28, "Ni": 36, "P": 16}, "structure": {"method": "A learned potential's quench, relaxed in r²SCAN by VASP.", "cubic_cell_side_angstrom": 10.914, "positions_angstrom": {"Al": [[3.16, 1.99, 4.84], [4.13, 4.06, 6.6], [6.09, 5.38, 4.95], [10.8, 0.98, 6.82], [0.83, 4.26, 3.19], [9.95, 7.88, 2.84], [3.28, 6.18, 4.53], [3.64, 0.31, 8.62], [6.64, 2.55, 0.73], [0.76, 10.03, 0.09], [0.27, 7.18, 10.02], [4.55, 10.22, 5.65], [8.08, 6.54, 0.81], [1.74, 4.85, 7.84], [4.5, 7.17, 10.59], [1.64, 1.84, 10.72], [10.57, 3.77, 6.37], [5.59, 2.57, 8.95], [0.5, 10.45, 4.32], [3.41, 8.22, 2.83]], "Ir": [[3.07, 2.79, 8.94], [8.45, 1.51, 7.47], [7.56, 2.03, 3.03], [5.74, 7.09, 1.87], [8.08, 6.0, 3.41], [4.65, 1.18, 10.87], [1.18, 0.42, 8.82], [6.78, 0.56, 5.45], [8.39, 7.26, 9.15], [1.14, 6.66, 3.29], [2.45, 8.9, 9.55], [10.23, 5.28, 8.42], [10.66, 5.83, 1.03], [4.72, 5.31, 8.81], [0.12, 3.04, 1.3], [1.99, 4.35, 5.37], [5.02, 7.8, 4.97], [2.19, 0.02, 6.21], [4.96, 9.53, 9.89], [2.13, 8.5, 4.99], [4.91, 1.6, 2.97], [9.56, 10.47, 2.44], [9.38, 3.66, 4.12], [6.57, 4.05, 7.11], [8.49, 4.11, 1.44], [8.06, 3.3, 9.48], [4.65, 1.63, 6.78], [9.67, 8.53, 0.5]], "Ni": [[3.17, 9.76, 1.03], [10.57, 9.26, 8.88], [6.73, 0.06, 1.36], [2.95, 10.61, 3.57], [7.17, 0.87, 9.91], [1.8, 2.41, 6.93], [5.85, 2.91, 4.86], [2.51, 6.32, 9.76], [8.89, 7.06, 5.78], [1.25, 7.34, 7.93], [1.88, 7.52, 0.92], [10.86, 9.3, 6.43], [9.74, 0.84, 9.69], [0.48, 6.51, 5.92], [0.66, 2.07, 4.64], [4.1, 4.08, 3.82], [8.26, 9.93, 8.79], [4.71, 8.41, 7.46], [3.3, 6.52, 6.87], [2.44, 2.64, 2.66], [6.06, 10.73, 7.86], [6.25, 4.99, 0.13], [1.04, 0.68, 1.99], [6.22, 4.27, 2.65], [2.36, 5.13, 1.37], [1.2, 4.28, 10.15], [6.5, 6.71, 7.22], [7.65, 8.62, 2.59], [1.05, 9.15, 2.39], [4.3, 3.43, 1.21], [9.34, 0.96, 4.9], [5.41, 9.92, 3.31], [7.22, 8.86, 0.01], [7.07, 9.0, 6.43], [8.81, 9.41, 4.72], [10.78, 2.76, 8.59]], "P": [[2.61, 8.87, 7.22], [3.42, 4.43, 10.46], [8.86, 10.27, 6.73], [4.37, 5.36, 2.16], [10.14, 1.75, 2.91], [5.37, 9.24, 1.22], [10.12, 5.81, 4.4], [8.65, 10.6, 0.17], [3.19, 0.9, 1.67], [6.58, 8.58, 8.6], [7.21, 7.78, 4.57], [9.92, 4.14, 10.47], [10.05, 7.49, 7.53], [7.89, 2.83, 5.68], [7.07, 5.36, 9.02], [7.45, 10.69, 3.43]]}}, "density": {"method": "The volume that VASP's r²SCAN gave after the learned potential's quench.", "known_error": "Against 31 measured amorphous metals it was 3% high on average, and its root-mean-square error in a change was 9%.", "g_per_cm3": 10.9}, "resistivity": {"method": "Calculated by the Kubo–Greenwood formula, in r²SCAN without spin, by our plane-wave PAW DFT code, at 500 eV on a shifted 3×3×3 mesh. The formula's delta function is broadened to a half-width of 0.1 eV at 1/e of its height. The conductivity is averaged over the axes. The structure is VASP's relaxed one, with no thermal motion, so the temperature enters only by the Fermi function. Spin–orbit coupling, localisation beyond the cell, and a real sample's impurities, voids and surfaces are left out.", "known_error": "It narrowly missed our bar on 93 measured amorphous metals with under 40% of Mn, Fe and Co. It was about 10% low on average, and the root-mean-square error of the logarithm was 26% (32% among films), against 53% for one constant. By a split made afterwards, the 71 that are based on transition metals give 21% against 28%, with 83% of clearly different pairs in the right order, where our bar is 85%. All ten that measure over 300 µΩ cm came out at 0.4 to 0.7 of that. Only one of the 93 held nitrogen, and none was a boride or phosphide of an early transition metal.", "at_300_k_microohm_cm": 198.0, "at_other_broadenings_microohm_cm": {"0.05 eV": 204.0, "0.2 eV": 190.0, "0.4 eV": 182.0}, "notes_on_the_results": {"cautions": ["Among the checked alloys that were calculated at 100 to 200 µΩ cm, one constant did as well as this method (22%), so a small difference from another such alloy may not be real."]}}, "density_of_states": {"method": "Our sums over the same levels, in r²SCAN without spin, by our plane-wave PAW DFT code, each broadened by exp(−x²/s²) with s = 0.15 eV, and counting both spins.", "known_error": "It wasn't checked against measurements. A measured Sommerfeld coefficient is larger than the bare one, by the electrons' coupling to vibrations and spins.", "at_the_fermi_level_per_ev_and_atom": 0.51}, "run_times": ["r²SCAN ground state and Kubo–Greenwood sums in our DFT code (100 atoms): 201 s on 16 vCPUs (AMD EPYC)."]}